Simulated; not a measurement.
{"material": "amorphous SiO₂/largely crystalline HfO₂ with an oxide layer of 50% La and 50% Lu, at 10.9×10¹⁴ cations/cm²", "family": "thinner and thicker dipole layers between amorphous silica and largely crystalline hafnia", "design": {"dopant": "La", "codopant": "Lu", "share": 50, "cations": 12}, "added_cations_1e14_per_cm2": {"La": 5.44, "Lu": 5.44}, "method": "Learned potentials made this structure. NEP89 quenched the two films, and PET-MAD relaxed them, and then, with every mass set to 25 u, melted the middle of the stack at 5000 K, held it at 3200 K for 4.5 ps, cooled it to 1400 K in 9 ps and then to 100 K, and relaxed it. r²SCAN at 500 eV (PAW, Γ point, dipole correction) then relaxed it for up to 12 steps, towards 0.12 eV/Å. Atoms tagged 0 stayed where the potentials put them, and those tagged 2 moved as one body. The undoped stacks' and crystalline oxides' values were calculated beforehand in the DFT code, with the same PAW files. A threshold shift is the vacuum step of a blank, which is the same stack with a layer of HfO₂, less this stack's. The blank's layer has as many cations as this one. What HSE06 adds to the blank is taken from a blank with eight. No cell was tested for whether bonds still join the silica to the hafnia.", "check_against_measurements": "At this dose the method failed its check. With La, Al and Y, mean shifts from the blank were 0.37 V off, where predicting no shift gives 0.29, though the three came out in the measured order. From the stack with no layer, which wasn't the check's zero, they were 0.20 V off. The measured values were interpolated or scaled from other doses, and the other elements and quantities are unchecked at this one. Measured with La alone, in other stacks: −55 mV for each 10¹⁴/cm² (Suarez-Segovia et al., IEEE Electron Device Letters), and −0.35 V from a cap of unknown dose (Sato et al., VLSI Symposium 2008). No measured shift was compared for Lu.", "limits": "There is no silicon channel, gate metal or fixed charge, and the layer was put at the interface by hand. The potentials have no explicit long-range electrostatics. PET-MAD's energies favour large dipoles more than r²SCAN's do, so it probably exaggerates differences between layers. The slab's free faces can set its gap. The melt's height is fixed by an assumed volume for each oxide, which the added thickness mostly repeats.", "note": "This is one small glass. Its step scatters from glass to glass by 0.6 to 1.2 V, depending on the layer, so only the mean of many is a prediction. A state's shares are as the DFT code divides it among the atoms, and another division would give other shares.", "zero_of_the_shifts": "The blank only adds HfO₂ to HfO₂, which should shift nothing, yet its vacuum step lies 0.41 ± 0.05 V from that of the stack with no layer, for an unknown cause. So the zero of these shifts is unsure by about that much, and those from the blank were mostly more negative than the measured ones.", "threshold_shift_of_all_cells_V": {"mean": -0.626, "standard_error": 0.07, "cells": 127, "mean_from_the_stack_with_no_layer": -0.213}, "r2SCAN": {"vacuum_step_hafnia_less_silica_eV": -0.14, "slab_gap_eV": 3.829, "highest_filled_state_shares": {"O": 0.92, "Si": 0.01, "Hf": 0.02, "Lu": 0.04, "La": 0.01}, "lowest_empty_state_shares": {"O": 0.5, "Si": 0.11, "Hf": 0.01, "Lu": 0.03, "La": 0.35}, "threshold_shift_V": -1.663, "largest_force_left_eV_per_angstrom": 0.103, "dopants": {"La": {"effective_coordination_number": 5.48, "oxygen_bond_angstrom": 2.428, "share_of_its_oxygens_on_Si": 0.67, "share_of_its_oxygens_on_Hf": 0.37}, "Lu": {"effective_coordination_number": 5.16, "oxygen_bond_angstrom": 2.207, "share_of_its_oxygens_on_Si": 0.61, "share_of_its_oxygens_on_Hf": 0.46}}, "Si_O_Si_bridges": 35, "oxygens_on_one_Si": 26, "O_O_bonds": 0}, "structure_from_the_learned_potentials": {"cell_angstrom": [10.5, 10.5, 31.0], "elements": "O O Si O O O O O O Si Si O Si Si Si O O O Si O O O Si O O O Si Si O O Si O O O Si O Si O O Si O O O O O Si O Si O Si Si O O Si Si Si O O O O O Si O O O O Si Si O O O O Hf Hf O Hf O O Hf O Hf O O Hf Hf O Hf O Hf O O O O O O Hf O O O O O Hf O Hf O O Hf Hf O O Hf O O O O O O O O O Hf O O O O Hf O O Hf Hf Hf O O Hf O Hf Hf O O O O O Hf O O O O O O O O Lu Lu Lu O Lu La Lu O O O La O La Lu O O O O O La La La O", "tags": "100001000111110101000100000111101001000111011101100111001001000100101010111212121111222121222211111122111121212122212122121122121111222222221122111111111111111111111111111111", "positions_angstrom": [[5.397, 4.359, 10.332], [2.27, 1.735, 8.53], [4.449, 5.534, 6.333], [8.019, 7.15, 5.34], [8.524, 3.012, 6.565], [10.357, 5.216, 10.532], [5.318, 6.712, 5.592], [0.569, 9.319, 8.78], [6.514, 10.289, 7.83], [3.018, 0.782, 9.683], [9.59, 8.332, 13.692], [5.81, 8.555, 9.814], [7.826, 4.467, 16.343], [5.476, 1.211, 11.356], [6.81, 8.898, 8.648], [2.911, 8.659, 14.576], [5.598, 1.404, 5.967], [8.355, 9.004, 9.305], [6.651, 0.181, 6.232], [6.735, 7.722, 7.538], [9.37, 0.597, 7.984], [4.82, 0.698, 19.973], [8.494, 4.187, 7.677], [1.124, 5.967, 8.456], [9.398, 8.479, 7.031], [2.342, 7.92, 7.309], [1.857, 1.486, 6.942], [9.488, 3.836, 10.397], [6.115, 10.263, 11.745], [9.103, 6.788, 13.293], [5.061, 3.332, 17.362], [7.057, 4.287, 8.378], [0.865, 2.672, 17.097], [2.818, 5.676, 6.239], [5.484, 4.293, 8.722], [4.573, 1.159, 10.001], [4.62, 2.615, 6.465], [8.17, 0.663, 5.796], [8.886, 5.684, 7.261], [5.655, 8.691, 11.448], [5.608, 8.309, 15.139], [4.166, 8.448, 11.928], [1.88, 10.378, 6.711], [4.524, 1.894, 12.447], [3.805, 4.284, 17.552], [1.371, 5.813, 10.094], [4.791, 5.529, 7.928], [0.222, 1.289, 16.429], [6.288, 4.29, 12.892], [1.972, 9.331, 7.944], [1.638, 6.504, 6.989], [8.015, 4.504, 10.862], [6.245, 3.895, 16.289], [6.566, 3.87, 11.374], [9.27, 1.555, 6.661], [6.573, 7.714, 5.918], [1.233, 7.252, 10.83], [0.367, 1.914, 6.384], [4.869, 4.063, 5.733], [5.779, 3.043, 18.757], [4.868, 2.918, 8.067], [9.285, 6.987, 6.379], [3.149, 9.836, 8.936], [7.167, 1.515, 14.312], [9.59, 3.572, 8.705], [6.321, 9.27, 5.446], [4.223, 9.291, 15.178], [9.541, 9.507, 8.287], [9.898, 2.836, 11.588], [3.066, 2.214, 6.145], [2.426, 4.76, 10.622], [0.346, 6.641, 5.987], [4.89, 9.767, 21.392], [6.488, 1.909, 20.2], [1.04, 1.494, 19.642], [3.067, 0.76, 24.123], [9.423, 8.973, 20.246], [8.316, 9.852, 23.644], [1.247, 5.103, 21.245], [6.565, 7.447, 25.657], [3.342, 7.442, 19.504], [6.653, 5.819, 22.021], [2.811, 3.462, 21.162], [6.652, 7.057, 20.34], [10.066, 6.008, 24.134], [3.062, 4.634, 25.608], [8.32, 3.343, 25.23], [1.515, 6.767, 20.15], [4.818, 8.595, 25.228], [6.756, 8.654, 21.554], [1.318, 7.124, 23.842], [4.815, 1.879, 23.837], [4.817, 7.126, 23.839], [3.064, 9.884, 25.591], [6.576, 0.676, 22.004], [8.333, 10.05, 21.516], [8.366, 2.938, 20.063], [9.548, 1.02, 17.61], [5.178, 8.489, 19.533], [2.271, 9.152, 19.05], [10.065, 7.446, 25.657], [3.066, 6.007, 24.134], [8.242, 8.957, 14.345], [1.434, 1.964, 21.508], [4.07, 9.569, 16.772], [7.786, 0.394, 19.742], [6.566, 6.01, 24.131], [6.883, 10.197, 15.013], [10.07, 2.194, 25.65], [7.657, 6.111, 16.452], [8.316, 8.598, 25.229], [7.517, 7.848, 18.581], [8.321, 4.602, 23.651], [1.32, 1.878, 23.832], [1.312, 9.85, 23.644], [10.155, 0.554, 22.002], [6.569, 9.89, 25.6], [3.104, 3.373, 14.139], [4.822, 9.851, 23.645], [10.071, 4.636, 25.608], [10.053, 2.805, 18.935], [3.066, 2.19, 25.657], [6.294, 3.396, 21.531], [10.459, 3.388, 21.36], [4.812, 4.6, 23.651], [4.816, 3.343, 25.232], [10.006, 5.821, 22.022], [6.567, 4.637, 25.602], [4.615, 4.577, 21.535], [8.361, 4.482, 21.47], [8.639, 9.647, 18.313], [3.047, 5.796, 22.082], [8.315, 7.127, 23.84], [10.068, 0.759, 24.124], [6.566, 2.196, 25.653], [1.317, 8.594, 25.228], [6.566, 0.761, 24.125], [3.069, 7.444, 25.66], [10.066, 9.888, 25.599], [8.318, 1.878, 23.837], [9.958, 8.492, 17.465], [2.894, 0.618, 21.981], [1.319, 3.342, 25.23], [1.317, 4.598, 23.649], [1.334, 0.119, 16.539], [4.908, 5.934, 20.07], [0.428, 8.426, 14.52], [6.781, 7.663, 12.025], [3.672, 7.098, 17.609], [0.704, 6.296, 16.842], [6.754, 2.247, 11.181], [1.795, 4.612, 17.277], [4.971, 2.458, 14.478], [5.626, 8.125, 17.42], [2.204, 0.708, 11.075], [1.397, 8.342, 16.462], [1.984, 8.968, 12.333], [9.323, 6.424, 18.004], [9.917, 8.961, 12.21], [4.576, 1.975, 16.604], [0.69, 4.468, 19.139], [9.083, 7.216, 11.012], [3.419, 8.468, 21.433], [2.389, 3.013, 12.178], [8.867, 2.548, 13.676], [8.245, 5.773, 19.944], [8.374, 4.21, 14.835], [4.9, 0.122, 14.515], [8.855, 4.078, 17.529], [10.151, 1.568, 14.939], [6.946, 6.391, 14.039], [1.174, 8.993, 21.27], [3.051, 0.678, 18.205], [7.085, 9.923, 16.938]]}, "structure_after_r2SCAN": {"cell_angstrom": [10.5, 10.5, 31.0], "elements": "O O Si O O O O O O Si Si O Si Si Si O O O Si O O O Si O O O Si Si O O Si O O O Si O Si O O Si O O O O O Si O Si O Si Si O O Si Si Si O O O O O Si O O O O Si Si O O O O Hf Hf O Hf O O Hf O Hf O O Hf Hf O Hf O Hf O O O O O O Hf O O O O O Hf O Hf O O Hf Hf O O Hf O O O O O O O O O Hf O O O O Hf O O Hf Hf Hf O O Hf O Hf Hf O O O O O Hf O O O O O O O O Lu Lu Lu O Lu La Lu O O O La O La Lu O O O O O La La La O", "tags": "100001000111110101000100000111101001000111011101100111001001000100101010111212121111222121222211111122111121212122212122121122121111222222221122111111111111111111111111111111", "positions_angstrom": [[5.421, 4.433, 10.323], [2.27, 1.735, 8.53], [4.449, 5.534, 6.333], [8.019, 7.15, 5.34], [8.524, 3.012, 6.565], [10.382, 5.262, 10.506], [5.318, 6.712, 5.592], [0.569, 9.319, 8.78], [6.514, 10.289, 7.83], [3.048, 0.792, 9.667], [9.734, 8.462, 13.642], [5.788, 8.59, 9.795], [8.054, 4.754, 16.18], [5.506, 1.279, 11.281], [6.81, 8.898, 8.648], [3.024, 9.025, 14.498], [5.598, 1.404, 5.967], [8.351, 9.008, 9.293], [6.651, 0.181, 6.232], [6.735, 7.722, 7.538], [9.37, 0.597, 7.984], [4.971, 1.048, 19.706], [8.494, 4.187, 7.677], [1.124, 5.967, 8.456], [9.398, 8.479, 7.031], [2.342, 7.92, 7.309], [1.857, 1.486, 6.942], [9.527, 3.884, 10.366], [6.159, 10.343, 11.708], [9.205, 6.929, 13.265], [5.224, 3.739, 17.156], [7.057, 4.287, 8.378], [1.11, 2.936, 16.911], [2.818, 5.676, 6.239], [5.484, 4.293, 8.722], [4.618, 1.134, 9.928], [4.62, 2.615, 6.465], [8.17, 0.663, 5.796], [8.886, 5.684, 7.261], [5.722, 8.76, 11.429], [5.712, 8.604, 14.954], [4.269, 8.475, 11.965], [1.88, 10.378, 6.711], [4.563, 2.049, 12.32], [4.005, 4.752, 17.26], [1.41, 5.824, 10.082], [4.791, 5.529, 7.928], [0.431, 1.581, 16.24], [6.34, 4.345, 12.861], [1.972, 9.331, 7.944], [1.638, 6.504, 6.989], [8.067, 4.535, 10.868], [6.453, 4.248, 16.111], [6.597, 3.916, 11.338], [9.27, 1.555, 6.661], [6.573, 7.714, 5.918], [1.306, 7.262, 10.806], [0.367, 1.914, 6.384], [4.869, 4.063, 5.733], [5.869, 3.47, 18.59], [4.868, 2.918, 8.067], [9.285, 6.987, 6.379], [3.149, 9.836, 8.936], [7.338, 1.752, 14.146], [9.59, 3.572, 8.705], [6.321, 9.27, 5.446], [4.368, 9.646, 15.024], [9.541, 9.507, 8.287], [10.016, 2.88, 11.51], [3.066, 2.214, 6.145], [2.442, 4.736, 10.567], [0.346, 6.641, 5.987], [4.997, 10.12, 21.132], [6.633, 2.263, 19.955], [1.201, 1.776, 19.434], [3.192, 1.102, 23.842], [9.516, 9.275, 20.02], [8.442, 10.194, 23.363], [1.379, 5.45, 20.958], [6.69, 7.789, 25.376], [3.456, 7.772, 19.295], [6.768, 6.164, 21.744], [2.962, 3.8, 20.894], [6.79, 7.418, 20.098], [10.191, 6.35, 23.853], [3.188, 4.976, 25.327], [8.445, 3.685, 24.95], [1.599, 7.131, 19.879], [4.943, 8.937, 24.947], [6.87, 9.009, 21.309], [1.443, 7.466, 23.561], [4.94, 2.22, 23.556], [4.942, 7.468, 23.558], [3.19, 10.226, 25.31], [6.701, 1.032, 21.728], [8.45, 10.401, 21.255], [8.501, 3.277, 19.828], [9.728, 1.338, 17.38], [5.293, 8.844, 19.311], [2.404, 9.486, 18.786], [10.19, 7.788, 25.376], [3.192, 6.349, 23.853], [8.414, 9.15, 14.262], [1.595, 2.318, 21.276], [4.281, 9.98, 16.607], [7.949, 0.757, 19.475], [6.691, 6.352, 23.85], [7.034, 10.43, 14.79], [10.196, 2.535, 25.37], [7.904, 6.398, 16.263], [8.442, 8.94, 24.948], [7.649, 8.197, 18.335], [8.447, 4.944, 23.37], [1.446, 2.22, 23.551], [1.437, 10.191, 23.363], [10.267, 0.904, 21.728], [6.694, 10.232, 25.319], [3.244, 3.64, 14.034], [4.947, 10.192, 23.364], [10.196, 4.978, 25.327], [10.23, 3.124, 18.753], [3.192, 2.532, 25.376], [6.427, 3.736, 21.293], [10.603, 3.715, 21.048], [4.937, 4.942, 23.371], [4.941, 3.685, 24.951], [10.139, 6.146, 21.744], [6.692, 4.978, 25.321], [4.761, 4.927, 21.249], [8.481, 4.828, 21.205], [8.785, 9.983, 18.074], [3.188, 6.146, 21.773], [8.44, 7.468, 23.559], [10.194, 1.1, 23.843], [6.692, 2.538, 25.372], [1.442, 8.935, 24.948], [6.692, 1.103, 23.844], [3.194, 7.786, 25.379], [10.191, 10.23, 25.318], [8.443, 2.219, 23.556], [10.15, 8.831, 17.307], [3.054, 0.963, 21.703], [1.444, 3.684, 24.949], [1.442, 4.94, 23.368], [1.526, 0.406, 16.323], [5.055, 6.298, 19.783], [0.598, 8.543, 14.424], [6.904, 7.765, 11.95], [3.709, 7.517, 17.353], [0.855, 6.601, 16.651], [6.784, 2.306, 11.067], [1.962, 4.916, 16.984], [5.149, 2.746, 14.297], [5.741, 8.49, 17.238], [2.265, 0.745, 11.068], [1.659, 8.628, 16.41], [2.072, 9.029, 12.311], [9.522, 6.79, 17.828], [10.042, 9.066, 12.14], [4.738, 2.374, 16.424], [0.901, 4.781, 18.89], [9.203, 7.307, 11.001], [3.527, 8.813, 21.175], [2.355, 3.067, 12.197], [9.011, 2.782, 13.538], [8.37, 6.113, 19.689], [8.562, 4.466, 14.668], [5.055, 0.442, 14.336], [9.073, 4.34, 17.345], [10.403, 1.878, 14.735], [7.009, 6.558, 13.977], [1.28, 9.389, 20.963], [3.201, 1.083, 17.983], [7.244, 10.251, 16.704]]}, "run_times": ["melt and quench of 2 cells with the learned potential PET-MAD, 64 runs (174 atoms): 2,757 to 5,370 s each on 4 vCPUs (AMD EPYC, Intel Xeon).", "r²SCAN relaxation, 128 runs (174 atoms): 119 to 1,285 s each on 16 vCPUs (AMD EPYC, Intel Xeon).", "HSE06 single point, 3 runs (174 atoms): 583 to 1,109 s each on 16 vCPUs (AMD EPYC, Intel Xeon)."]}